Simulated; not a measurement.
{"formula": "Zn3P2S8", "space_group": "P-4n2", "property": "piezoelectric response", "method": {"name": "r²SCAN, from the Berry phases and stresses of strained cells, the Born charges and the vibrations at Γ, at 0 K", "program": "dft", "known_error": "In our tests of r²SCAN on three crystals like wurtzite, d₃₃ was 2 to 20% from the measured one, and a soft crystal's coefficients, or those whose electrons' and atoms' parts largely cancel, can be much further off."}, "notes": ["The coefficients are the independent ones of one domain, in Voigt's notation, with x along a and y in the plane of a and b. e is for a held strain, and d for a free crystal.", "The remaining notes are on the crystal's structure and ground state.", "The gap in r²SCAN is typically 20 to 30% too narrow, by our tests."], "caution": "Some of these results are doubtful; see the notes after them.", "structure": {"cell": {"a": 7.833, "c": 9.096}, "sites": [["Zn", "2a", 0, 0, 0], ["Zn", "4h", 0, 0.5, 0.0154], ["P", "4f", 0.2423, 0.2577, 0.25], ["S", "8i", 0.0235, 0.7485, 0.8622], ["S", "8i", 0.0312, 0.237, 0.3749]], "relaxed_in": "r²SCAN", "starting_structure": "a measured one from the Crystallography Open Database"}, "values": {"largest_longitudinal_e_C_per_m2": 0.0, "largest_longitudinal_d_pC_per_N": 0.0, "largest_shear_d_pC_per_N": 0.1, "size_of_hydrostatic_d_pC_per_N": 0.0, "largest_longitudinal_g_mV_m_per_N": 0.5, "largest_thickness_coupling_k2_percent": 0.0, "largest_shear_thickness_coupling_k2_percent": 0.0, "largest_clamped_film_e31f_C_per_m2": 0.0, "largest_harvesting_figure_GPa": 0.0, "e_C_per_m2": {"e15": 0.0, "e31": 0.0}, "d_pC_per_N": {"d15": 0.0, "d31": -0.1}, "elastic_constants_GPa": {"C11": 61.2, "C12": 20.4, "C13": 36.5, "C33": 61.3, "C44": 35.2, "C66": 23.5}}, "ground_state": {"method": "r²SCAN", "program": "dft", "energy_above_hull_meV_per_atom": 0, "magnetic_order": "none"}, "notes_on_the_results": {"notes": ["The longitudinal e is largest in size along (x, y, z) = (0.82, 0.00, 0.58), at 0.00 C/m². Of that, −0.53 comes from the electrons with the atoms held, and +0.53 from the atoms' shifts.", "A plate's most nearly longitudinal thickness vibration has a coupling k² of under 0.1%, however the plate is cut. A shear thickness vibration's k² is under 0.1% in any cut.", "In a film that its substrate holds in the plane, the transverse coefficient e₃₁,f, which is the charge on its faces for a stretch in the plane, is up to 0.00 C/m² in size, with the film's normal along c. The harvesting figure e₃₁,f²/ε is under 0.1 GPa.", "In size, the largest longitudinal d is 0.0 pC/N, along (x, y, z) = (0.82, 0.00, 0.58). The largest voltage coefficient g of a plate with electrodes on its faces, which is d over the free crystal's permittivity, both along its normal, is 0.5 mV m/N, along (x, y, z) = (0.83, 0.00, 0.56). The largest shear coefficient of any cut is 0.1 pC/N in size, with the field along c, and the shear in the plane normal to the field. The crystal isn't polar, so an equal pressure on all sides gives no polarisation.", "No total e here reaches 0.1 C/m², and two programs' values can differ by 0.02 C/m², so e and the figures that follow from it are rough."]}, "run_times": {"this_property": ["r²SCAN DFPT Γ-point phonons, permittivity and Born charges with their ground state (26 atoms, 36 k-points, further k-points of its own for the field's response): 1.7 min on 16 vCPUs (AMD EPYC).", "r²SCAN single point with Berry-phase polarisation, 3 runs (26 atoms, 48 k-points): 82 to 98 s each on 4 vCPUs (AMD EPYC), summing to 4.6 min.", "r²SCAN single point with Berry-phase polarisation, 2 runs (26 atoms, 48 k-points): 49 to 69 s each on 16 vCPUs (AMD EPYC).", "Together these used 78 vCPU-minutes."]}}